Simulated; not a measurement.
{"formula": "Y8IrGe3Te4", "space_group": "R-3m", "property": "Bader charges", "method": {"name": "r²SCAN+rVV10, with Bader's analysis of the density", "program": "our DFT code", "known_error": "In our tests on over 100 crystals, our DFT code's and VASP's mean charges of an element differed by 0.01 e in the median, and by about 0.3 e at most, in perchlorates, where our DFT code's match a calculation with all the electrons."}, "notes": ["A Bader charge is not an oxidation state: in a salt it's usually smaller, and in an alloy it also counts how the atoms share the space.", "Our own script averages the atoms' charges, and gives any maximum of the density on a bond between two like atoms of a non-metal or metalloid to those atoms.", "Electrons between the atoms, as in an electride, count as an atom's unless the density has a maximum there.", "The values leave out spin–orbit coupling."], "structure": {"cell": {"a": 8.397, "c": 21.337}, "sites": [["Y", "6c", 0, 0, 0.26], ["Y", "18h", 0.1639, 0.8361, 0.0716], ["Ir", "3a", 0, 0, 0], ["Ge", "9e", 0.5, 0, 0], ["Te", "3b", 0, 0, 0.5], ["Te", "9d", 0.5, 0, 0.5]], "relaxed_in": "r²SCAN+rVV10", "starting_structure": "a calculated one from the Alexandria database"}, "values": {"mean_charges_e": {"Y": 1.74, "Ir": -2.17, "Ge": -2.07, "Te": -1.38}, "mean_basin_volumes_Å3": {"Y": 16.4, "Ir": 35.5, "Ge": 35.2, "Te": 40.5}}, "ground_state": {"method": "r²SCAN+rVV10", "program": "our DFT code", "energy_above_hull_meV_per_atom": 50, "magnetic_order": "none"}, "run_times": {"this_property": ["Our DFT code, r²SCAN+rVV10 single point with Bader charges (16 atoms, 8×8×8 k-mesh): 32 s on 16 vCPUs (Intel Xeon)."]}}